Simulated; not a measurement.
{"formula": "Y6C2NTe3", "space_group": "C2/m", "property": "orbital make-up of the electronic states", "method": {"name": "r²SCAN, with Löwdin's projections of the states", "program": "our DFT code", "known_error": "In our tests on 61 crystals, our DFT code and VASP agreed within 0.05 eV on a centre and 1 point on a share nine times in ten, but another choice of orbitals often changes a share by 10 to 60% of itself, and typically moves a centre by 0.1 eV, or by 0.3 for an early metal's d and 0.7 for a metal's p."}, "notes": ["Our DFT code projects the states on free atoms' orbitals, made orthogonal by Löwdin's method, and our own script averages over energy, so counts and shares are approximate.", "A shell's centre is the mean energy of the middle 80% of its filled states, over all its element's atoms, and its marks are the means around their 10% and 90% points. Its count includes its share of the bonds, so a formally empty shell has one too.", "What a shell has below the lowest energy that is counted, as in the 2s bands of N, O and F, is left out, so its count can be short.", "Energies are from the Fermi level, and states are counted down to −12 eV, or −17 for Te 5s. A shell may have gaps between its marks, so its centre is a mean and needn't be a level. Weight in a distant band can pull a mark far out, and the centre too.", "Densities of states are of both spins, and are converged to about 5%, except beside narrow peaks and in dips. Those at the Fermi level are averaged over about 0.1 eV, so beside a steep edge they take in its tail.", "The rest of the states lies in shells that aren't named, such as most elements' outer s, or in no orbital, as between the atoms. Most metals' empty p shells aren't projected on, so their neighbours' counts and shares take in part of that weight.", "The d shell of Y is wide enough to take in part of the neighbours' states, so its weight in the filled states and at the Fermi level can be too high.", "These states are calculated without spin–orbit coupling, which would split Te 5p."], "structure": {"cell": {"a": 6.621, "b": 11.466, "c": 7.269, "beta": 107.65}, "sites": [["Y", "4i", 0.2708, 0, 0.8119], ["Y", "8j", 0.2291, 0.1667, 0.1878], ["C", "4g", 0, 0.3333, 0], ["N", "2a", 0, 0, 0], ["Te", "2d", 0, 0.5, 0.5], ["Te", "4h", 0, 0.167, 0.5]], "relaxed_in": "r²SCAN", "starting_structure": "a calculated one from the Alexandria database"}, "values": {"filled_shells": {"Y 4d": {"electrons_per_atom": 1.8, "centre_eV": -3.07, "lower_mark_eV": -8.0, "upper_mark_eV": -1.1}, "C 2p": {"electrons_per_atom": 3.4, "centre_eV": -2.06, "lower_mark_eV": -3.0, "upper_mark_eV": -1.6}, "N 2p": {"electrons_per_atom": 4.2, "centre_eV": -3.33, "lower_mark_eV": -4.2, "upper_mark_eV": -2.6}, "Te 5s": {"electrons_per_atom": 1.6, "centre_eV": -11.94, "lower_mark_eV": -12.6, "upper_mark_eV": -10.7}, "Te 5p": {"electrons_per_atom": 4.5, "centre_eV": -3.52, "lower_mark_eV": -5.0, "upper_mark_eV": -1.6}}, "states_at_the_fermi_level_per_eV_per_atom": 0.26, "mean_states_per_eV_per_atom_in_ranges_from_the_fermi_level": {"−1.5 to 0 eV": 0.16, "−0.3 to 0 eV": 0.19, "0 to 0.3 eV": 0.3, "0 to 1.5 eV": 0.3}, "shares_at_the_fermi_level_percent": {"Y 4d": 87, "Te 5p": 6, "C 2p": 3, "N 2p": 1, "the rest": 3}, "states_at_the_fermi_level_per_eV_per_atom_of_its_element": {"Y 4d": 0.45, "C 2p": 0.047, "N 2p": 0.031, "Te 5s": 0.001, "Te 5p": 0.059}}, "ground_state": {"method": "r²SCAN", "program": "our DFT code", "energy_above_hull_meV_per_atom": 46, "magnetic_order": "none"}, "notes_on_the_results": {"notes": ["Within 1.5 eV of the Fermi level the density of states, per eV and atom and averaged over about 0.1 eV, is highest (0.54) at the upper end of that range. Within 1.5 eV of the Fermi level it is lowest (0.065) at −0.75 eV."]}, "run_times": {"this_property": ["Our DFT code, r²SCAN single point with density of states (12 atoms, 245 k-points, 1,440-point k-mesh for the density of states): 48 s on 16 vCPUs (AMD EPYC)."]}}